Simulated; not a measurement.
{"material": "AlN with Zn on 16.7% of the cation sites and Hf on 16.7% of the cation sites, stress-free", "series": ["AlN with 8 X on cation sites and 8 Hf on cation sites, in a cell of 48 formula units, stress-free: the element X changes", "AlN with 8 Zn on cation sites and 8 X on cation sites, in a cell of 48 formula units, stress-free: the element X changes", "AlN with n Zn on cation sites and n Hf on cation sites, in a cell of 48 formula units, stress-free: the number n changes"], "method": "Plane-wave PAW DFT in our DFT code, with static nuclei, in a neutral periodic cell of 48 formula units, Al32Zn8Hf8N48. Structures were searched with the learned potential PET-MAD, which also proposed the steps, and relaxed on r²SCAN+rVV10's forces at the k-point (¼, ¼, ¼). Values in r²SCAN, PBEsol and LDA are each relaxed again in that functional, on its own lattice, and HSE06's are single points on the r²SCAN+rVV10 structures. Energies, gaps and charges are taken on four k-points that include Γ, after a search for lower electronic states, which also tries spin in the main method, and in the others if the gap is narrow. A gap is between the last filled and the first empty level there, a defect's included. The smooth cutoff is centred at 570 eV, or 510 eV in HSE06. The cell's size and c/a are free, and it keeps its hexagonal shape. The cations are in one fixed quasi-random arrangement. Coordinations are Hoppe's effective ones, with their weighted bond lengths. The dopants' and vacancies' sites aren't searched again in the reversed state, so it can differ in energy. Uniform reversal is a climbing elastic band on which the columns of atoms along c are held in step. The atoms are otherwise free. A barrier is its top over the starting state. That top wasn't tested for a second unstable direction, so a lower way may lie beside it. The polarisation is half the charge that a reversal moves along c, by Berry phases. Those phases, and the images' and the reversed state's energies, are at (¼, ¼, ¼). The steepest slope is the field along c at which the band's own path would run downhill throughout. Nothing is relaxed in a field, so it only estimates the intrinsic coercive field. Real films switch by nuclei and moving walls, at lower fields. The free path holds no atoms, and its barrier depends on the cell's size. It was searched with PET-MAD, on which its way between the saddles rests. The other methods have only the saddle that is highest in the main one.", "known_errors": ["The checks against measurements give mean differences, for r²SCAN+rVV10 unless another method is named. Our marks were set beforehand. A value's is in brackets, and changes between compositions or stresses have to be within 50% of their size, with 80% going the right way.", "The polarisation, against the remanent one of AlScN, AlBN, AlYN, AlGdN, GaScN and ZnMgO films: 7% off on 15 values (mark 10%); the changes are 37% off; 6 of 6 go the right way. This met our marks.", "The steepest slope of a uniform reversal's energy against its polarisation, in stress-free cells, against alloy films' coercive fields: 4.0 times as large on 9 values (mark 50%). This missed our marks. In clamped AlScN it's 6 times. Films switch by nuclei and moving walls.", "That slope's relative changes, against those of coercive fields: the changes are 39% off; 12 of 14 go the right way. This met our marks.", "Barriers have no measured values. Other dopants weren't checked, nor the effects of vacancies.", "VASP's r²SCAN+rVV10 differs by 1% on 6 barriers (of 228 meV per formula unit on average).", "In undoped crystals, on 24 barriers (of 409 meV per formula unit on average), the differences from the RPA are 3% for r²SCAN+rVV10, 4% for r²SCAN, 8% for PBEsol, 4% for LDA and 2% for HSE06.", "The free path is searched twice, the second time harder, and the lower sound one is kept. ", "Our DFT code warns that the Berry phases' mesh is coarse, but 2×2×4 k-points changed 7 polarisations by 0.2% at most.", "Another quasi-random arrangement of the dopants changed 12 uniform barriers by 4% on average, and 19 meV per formula unit at most."], "starting_state": {"r²SCAN+rVV10": {"a_A": 3.214, "c_A": 5.054, "c_over_a": 1.573, "mean_u": 0.3868, "least_and_most_buckling_of_a_column_A": [0.35, 0.67], "volume_per_cation_site_A3": 22.6, "by_element": {"Al": {"coordination": 3.9, "bond_A": 1.898, "bader_charge_e": 2.5}, "Zn": {"coordination": 3.9, "bond_A": 2.036, "bader_charge_e": 1.09}, "Hf": {"coordination": 4.0, "bond_A": 2.043, "bader_charge_e": 2.33}, "N": {"coordination": 3.8, "bond_A": 1.935, "bader_charge_e": -2.23}}}, "gap_eV": {"r²SCAN+rVV10": 2.39, "HSE06": 3.2}}, "uniform_reversal": {"by the layered hexagonal structure": {"motion": "Each buckled layer flattens, and buckles the other way.", "barrier_meV_per_formula_unit": {"r²SCAN+rVV10": 162.3, "r²SCAN": 172.4, "PBEsol": 132.0, "LDA": 130.8, "HSE06": 160.0}, "polarisation_uC_per_cm2": {"r²SCAN+rVV10": 120.5, "r²SCAN": 120.6, "PBEsol": 119.7, "LDA": 121.2}, "steepest_slope_as_a_field_there_and_back_MV_per_cm": {"r²SCAN+rVV10": [20.3, 20.0], "r²SCAN": [21.3, 21.0], "PBEsol": [17.0, 16.8], "LDA": [17.2, 17.1]}, "reversed_state's_energy_meV_per_formula_unit": {"r²SCAN+rVV10": -8.1, "r²SCAN": -7.9, "PBEsol": -8.0, "LDA": -8.4}, "r²SCAN+rVV10": {"anions'_mean_travel_against_the_cations_A": 1.144, "effective_charge_of_an_anion_over_that_travel_e": -2.97, "images": {"charge_switched_uC_per_cm2": [0.0, 7.9, 18.8, 33.4, 53.3, 80.0, 107.1, 152.6, 183.8, 206.2, 222.0, 233.0, 241.1], "energy_meV_per_formula_unit": [0.0, 10.3, 38.7, 79.7, 123.3, 154.6, 162.3, 152.5, 120.6, 74.7, 31.4, 2.5, -8.1], "largest_force_left_eV_per_A": 0.06}}, "top": {"r²SCAN+rVV10": {"a_A": 3.382, "c_A": 4.352, "c_over_a": 1.287, "mean_u": 0.4885, "least_and_most_buckling_of_a_column_A": [0.01, 0.06], "volume_per_cation_site_A3": 21.55, "by_element": {"Al": {"coordination": 4.3, "bond_A": 1.951, "bader_charge_e": 2.52}, "Zn": {"coordination": 4.4, "bond_A": 2.076, "bader_charge_e": 1.13}, "Hf": {"coordination": 4.7, "bond_A": 2.082, "bader_charge_e": 2.35}, "N": {"coordination": 4.3, "bond_A": 1.988, "bader_charge_e": -2.26}}}, "gap_eV": {"r²SCAN+rVV10": 1.14, "HSE06": 1.96}}}}, "lowest_free_path_found": {"search": "PET-MAD relaxed 10 paths, towards 1 reversed state. The one that was kept, by its r²SCAN+rVV10 top, began as the route by the layered hexagonal structure, taken by single columns. It has 16 high summits in PET-MAD, of which r²SCAN+rVV10 refined 2.", "barrier_meV_per_formula_unit": {"r²SCAN+rVV10": 73.7, "r²SCAN": 69.9, "PBEsol": 70.8, "LDA": 74.2, "HSE06": 67.6}, "r²SCAN+rVV10": {"barrier_eV_per_cell": 3.54, "barrier_over_the_lowest_uniform_one": 0.45, "columns_at_the_top": {"under a fifth of the way": 14, "on their way": 2, "over four fifths of the way": 8}}, "top": {"r²SCAN+rVV10": {"a_A": 3.225, "c_A": 5.1, "c_over_a": 1.581, "mean_u": 0.4733, "least_and_most_buckling_of_a_column_A": [-0.68, 0.68], "volume_per_cation_site_A3": 22.97, "by_element": {"Al": {"coordination": 3.9, "bond_A": 1.891, "bader_charge_e": 2.5}, "Zn": {"coordination": 3.8, "bond_A": 2.027, "bader_charge_e": 1.09}, "Hf": {"coordination": 4.0, "bond_A": 2.049, "bader_charge_e": 2.35}, "N": {"coordination": 3.8, "bond_A": 1.93, "bader_charge_e": -2.24}}}, "gap_eV": {"r²SCAN+rVV10": 2.31, "HSE06": 3.17}}}, "changes": {"from": "AlN, stress-free", "the barrier to uniform reversal by the layered hexagonal structure, in meV per formula unit": {"r²SCAN+rVV10": -63.9, "r²SCAN": -62.4, "PBEsol": -62.5, "LDA": -63.3, "HSE06": -63.6, "methods_agree_on_the_sign": "yes"}, "the barrier on the lowest free path found, in meV per formula unit": {"r²SCAN+rVV10": -21.3, "r²SCAN": -21.5, "PBEsol": -21.7, "LDA": -21.8, "HSE06": -24.4, "methods_agree_on_the_sign": "yes"}, "the polarisation that reverses by the layered hexagonal structure, in μC/cm²": {"r²SCAN+rVV10": -14.5, "r²SCAN": -14.1, "PBEsol": -14.1, "LDA": -14.8, "methods_agree_on_the_sign": "yes"}}, "r²SCAN+rVV10_structure_at_the_top_by_the_layered_hexagonal_structure": {"cell_A": [[10.145, 0.0, 0.0], [0.0, 11.714, 0.0], [0.0, 0.0, 8.703]], "fractional_positions": {"Al": "0.9946 0.0090 0.9744; 0.1621 0.2451 0.9773; 0.9979 0.1642 0.2281; 0.9896 0.0050 0.4755; 0.1620 0.2463 0.4738; 0.9989 0.1675 0.7218; 0.1638 0.4077 0.7221; 0.9967 0.6728 0.2304; 0.1656 0.9339 0.2293; 0.9960 0.4991 0.4820; 0.9884 0.6696 0.7195; 0.1630 0.9341 0.7203; 0.3294 0.1663 0.2294; 0.5036 0.4067 0.2237; 0.5037 0.2448 0.4808; 0.3375 0.4943 0.9670; 0.5064 0.7530 0.9499; 0.4994 0.9243 0.2253; 0.5112 0.7550 0.4968; 0.5014 0.9216 0.7246; 0.8323 0.2410 0.9631; 0.6666 0.1583 0.2308; 0.6689 0.9951 0.4731; 0.8307 0.2422 0.4868; 0.6694 0.1576 0.7180; 0.8315 0.4109 0.7221; 0.6631 0.4989 0.9539; 0.8347 0.9245 0.2180; 0.6678 0.4998 0.4954; 0.8314 0.7585 0.4790; 0.6749 0.6688 0.7283; 0.8318 0.9215 0.7330", "Zn": "0.1668 0.4087 0.2295; 0.3363 0.0018 0.9736; 0.3422 0.0088 0.4766; 0.3264 0.1604 0.7208; 0.5054 0.4099 0.7255; 0.3393 0.6659 0.7242; 0.6648 0.9950 0.9770; 0.8298 0.7599 0.9706", "Hf": "0.0030 0.4976 0.9697; 0.1662 0.7620 0.9640; 0.1653 0.7581 0.4819; 0.4990 0.2456 0.9627; 0.3423 0.6662 0.2160; 0.3371 0.4900 0.4857; 0.8286 0.4078 0.2304; 0.6731 0.6697 0.2178", "N": "0.9984 0.0051 0.2198; 0.1568 0.2419 0.2207; 0.9942 0.1675 0.4716; 0.1522 0.4137 0.4832; 0.9958 0.0057 0.7176; 0.1546 0.2502 0.7175; 0.9962 0.1706 0.9662; 0.1757 0.4113 0.9565; 0.9949 0.5107 0.2224; 0.1608 0.7563 0.2185; 0.9923 0.6621 0.4720; 0.1494 0.9258 0.4669; 0.9941 0.5014 0.7184; 0.1514 0.7590 0.7188; 0.9974 0.6693 0.9659; 0.1531 0.9302 0.9694; 0.3333 0.0008 0.2271; 0.5080 0.2453 0.2199; 0.3329 0.1881 0.4522; 0.5164 0.4105 0.4578; 0.3324 0.9893 0.7126; 0.5093 0.2406 0.7130; 0.3218 0.1719 0.9868; 0.5024 0.4232 0.9789; 0.3426 0.4917 0.2154; 0.5067 0.7609 0.2139; 0.3472 0.6700 0.4651; 0.5115 0.9091 0.4694; 0.3273 0.4928 0.7233; 0.5138 0.7515 0.7206; 0.3423 0.6629 0.9725; 0.4996 0.9080 0.9667; 0.6670 0.9988 0.2355; 0.8311 0.2362 0.2195; 0.6693 0.1646 0.4706; 0.8321 0.4135 0.4765; 0.6689 0.9981 0.7034; 0.8321 0.2488 0.7176; 0.6762 0.1643 0.9650; 0.8247 0.4080 0.9648; 0.6593 0.4945 0.2155; 0.8444 0.7596 0.2351; 0.6685 0.6629 0.4719; 0.8356 0.9187 0.4674; 0.6787 0.5041 0.7213; 0.8325 0.7540 0.7049; 0.6635 0.6608 0.9637; 0.8418 0.9240 0.9702"}}, "run_times": ["one route's r²SCAN+rVV10 relaxations and elastic bands in our DFT code, with starts and steps from PET-MAD (96 atoms): 534 s on 8 vCPUs (AMD EPYC).", "a search for paths with PET-MAD, and its r²SCAN+rVV10 saddles in our DFT code, 2 runs (96 atoms): 3,084 to 4,875 s each on 16 vCPUs (AMD EPYC).", "r²SCAN+rVV10 single points in our DFT code, with a search for lower electronic states and Bader charges (96 atoms): 415 s on 16 vCPUs (AMD EPYC).", "the phases, bands and saddle relaxed again in r²SCAN, in our DFT code, with steps from PET-MAD (96 atoms): 726 s on 8 vCPUs (AMD EPYC).", "r²SCAN single points in our DFT code, with a search for lower electronic states (96 atoms): 237 s on 16 vCPUs (AMD EPYC).", "the phases, bands and saddle relaxed again in PBEsol, in our DFT code, with steps from PET-MAD (96 atoms): 573 s on 8 vCPUs (AMD EPYC).", "PBEsol single points in our DFT code, with a search for lower electronic states (96 atoms): 65 s on 16 vCPUs (AMD EPYC).", "the phases, bands and saddle relaxed again in LDA, in our DFT code, with steps from PET-MAD (96 atoms): 551 s on 8 vCPUs (AMD EPYC).", "LDA single points in our DFT code, with a search for lower electronic states (96 atoms): 91 s on 16 vCPUs (AMD EPYC).", "HSE06 single points in our DFT code, with a search for lower electronic states (96 atoms): 80 s on one H200.", "r²SCAN+rVV10 single points in our DFT code, with a search for lower electronic states and Berry phases (96 atoms): 268 s on 16 vCPUs (AMD EPYC).", "r²SCAN single points in our DFT code, with a search for lower electronic states and Berry phases (96 atoms): 280 s on 16 vCPUs (AMD EPYC).", "PBEsol single points in our DFT code, with a search for lower electronic states and Berry phases (96 atoms): 103 s on 16 vCPUs (AMD EPYC).", "LDA single points in our DFT code, with a search for lower electronic states and Berry phases (96 atoms): 66 s on 16 vCPUs (AMD EPYC)."]}